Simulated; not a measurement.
{"formula": "BaPt2", "space_group": "Fd-3m", "property": "surface energy and work function", "of": {"face": "(1 1 1)", "terminations": ["Pt, with Ba at 0.58 Å beneath it as cut", "Ba, with 3 Pt at 1.73 Å beneath it as cut"]}, "method": {"name": "r²SCAN on a slab", "program": "dft", "known_error": "In our r²SCAN tests, work functions were 0.2 eV too low on average and up to 0.7 (37 faces of 16 crystals), and five elements' mean surface energies within 21% of measurement; compounds' are untested."}, "notes": ["Those differ slightly, which adds to the error of any difference between the runs, and can by itself fail a check.", "The surface stress is rough: in our test on one face of a metal, it went from 0.8 to 1.9 N/m with the mesh and the thickness.", "The cut breaks 32.6 Ba–Pt (3.31 Å), 10.9 Ba–Ba (3.46 Å) and 10.9 Pt–Pt (2.82 Å) bonds per nm², for the two new faces together.", "The slab's two sides differ, so its energy and stress are their means, and any pair of numbers is in the order of the terminations.", "The slab is bare and stoichiometric. A learned potential (PET-OMat) chose its cut and starting positions, from which r²SCAN relaxed it, with its middle held. A reconstruction may have been missed, and no other thickness was tried.", "The values leave out spin–orbit coupling."], "structure": {"origin_choice": 2, "cell": {"a": 7.99}, "sites": [["Ba", "8a", 0.125, 0.125, 0.125], ["Pt", "16d", 0.5, 0.5, 0.5]], "relaxed_in": "r²SCAN", "starting_structure": "a calculated one from the Materials Project", "slab": {"atoms": 18, "thickness_A": 13.8, "surface_cell": {"a": 5.65, "b": 5.65, "gamma": 120.0}}}, "values": {"mean_surface_energy_J_per_m2": 0.97, "work_function_eV": [3.07, 1.84], "mean_tensile_surface_stress_averaged_over_directions_N_per_m": 2.9, "outer_atoms_move_out_from_slab_middle_A": [{"Pt": -0.23}, {"Ba": -0.01}]}, "ground_state": {"method": "r²SCAN", "program": "dft", "energy_above_hull_meV_per_atom": 0, "magnetic_order": "none"}, "notes_on_the_results": {"notes": ["Another cut of this face gives 0.9 J/m²."]}, "run_times": {"this_property": ["The learned potential PET-OMat, first guess at the structure, which DFT may not use (6 atoms): 9 s on 4 vCPUs (Intel Xeon).", "The learned potential PET-OMat, screening and relaxations of candidate slabs, 3 runs (at most 112 atoms): from 42 s (1 face) to 3.2 min (7 faces) on 16 vCPUs (AMD EPYC), summing to 4.6 min.", "r²SCAN relaxation in a fixed cell (18 atoms, 49 k-points, cell with vacuum, 4 steps): 80 s on 16 vCPUs (Intel Xeon).", "r²SCAN single point, 8 runs: from 18 s (18 atoms, 100 k-points, cell with vacuum) to 65 s (30 atoms, 70 k-points, cell with vacuum) on 16 vCPUs (AMD EPYC), summing to 5.4 min.", "r²SCAN single point, 4 runs: from 39 s (6 atoms, 1,500 k-points) to 2.5 min (12 atoms, 900 k-points) on 4 vCPUs, summing to 5.2 min.", "r²SCAN single point (48 atoms, 50 k-points, cell with vacuum): 4 s on one H100 GPU.", "r²SCAN relaxation in a fixed cell, 6 runs (cell with vacuum): from 37 s (48 atoms, 25 k-points, 4 steps) to 83 s (48 atoms, 28 k-points, 5 steps) on 16 vCPUs (AMD EPYC), summing to 5.6 min.", "Together these used 4.9 vCPU-hours and 4 s of an H100.", "These runs were for 7 cuts of its faces together."]}}